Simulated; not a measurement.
{"formula": "Cs2MnI2Cl2", "space_group": "C2/m", "property": "magnetic ground state among collinear orders", "method": {"name": "r²SCAN+U+rVV10 (U = 1.7 eV on Mn)", "program": "dft", "known_error": "On oxides and halides with a U in our tests, it told rightly whether a magnet has a net moment or is an antiferromagnet in 158 of 184, missed measured ordered moments by 0.3 μB on average, and gave an order to 10 of 11 that really have none. Its competing phases and elements may have used any of our builds. Put on one zero, their energies agreed within 0.13 meV per atom in nine of ten, but about one magnetic run in fifty ended in another state."}, "notes": ["The moments are spins alone, and a site's is that within a sphere whose radius is about 0.4 of its atom's shortest bond.", "The values with spin–orbit coupling rest on a further run, with no atom moved and the spins started along c. All the others leave it out.", "In our tests on five chlorides and bromides, the gap in r²SCAN with a U was up to 1.5 eV too narrow."], "caution": "Some of these results are doubtful; see the notes after them.", "structure": {"cell": {"a": 15.063, "b": 4.588, "c": 8.632, "beta": 117.28}, "sites": [["Cs", "4i", 0.1664, 0, 0.6773], ["Mn", "2a", 0, 0, 0], ["I", "4i", 0.4609, 0, 0.7312], ["Cl", "4i", 0.171, 0, 0.0717]], "relaxed_in": "r²SCAN+U+rVV10 (U = 1.7 eV on Mn)", "starting_structure": "a calculated one from the Alexandria database"}, "values": {"magnetic_order": "antiferromagnetic", "kind_of_order_is_decided_in_this_method": true, "net_moment_μB_per_formula_unit": 0.0, "site_moments_μB": {"Mn": [4.36, -4.36]}, "with_spin_orbit": {"sizes_of_spin_moments_μB": {"Mn": 4.36}}, "without_it_on_the_same_k_points": {"sizes_of_spin_moments_μB": {"Mn": 4.36}}, "list_of_orders": [{"order": "the ground state's order (spins opposed in all of the Mn–Mn pairs at 4.59 Å, half at 7.87 Å and all at 8.63 Å)", "energy_meV_per_magnetic_atom": -2.7}, {"order": "spins opposed in all of the Mn–Mn pairs at 4.59 Å, half at 7.87 Å and none at 8.63 Å", "energy_meV_per_magnetic_atom": -2.7}, {"order": "spins opposed in none of the Mn–Mn pairs at 4.59 Å, all at 7.87 Å and all at 8.63 Å", "energy_meV_per_magnetic_atom": -0.2}, {"order": "spins opposed in none of the Mn–Mn pairs at 4.59 Å, all at 7.87 Å and none at 8.63 Å", "energy_meV_per_magnetic_atom": -0.2}, {"order": "parallel spins", "energy_meV_per_magnetic_atom": 0}]}, "ground_state": {"method": "r²SCAN+U+rVV10", "program": "dft", "energy_above_hull_meV_per_atom": 71}, "notes_on_the_results": {"notes": ["By their coarse meshes of k-points, the list's energies can be several meV off.", "Spins are opposed in all of the Mn–Mn pairs at 4.59 Å. The spins form alternating (1 1 −1) layers, 4.0 Å apart.", "This is the lowest state found from six collinear starts. The list's distances and energies, per Mn, are from rougher runs with fewer k-points, on the structure relaxed from parallel spins. With the full k-points, and relaxed only where that promised a gain, this state lies 2.7 meV per Mn below parallel spins. Relaxing this order promised next to no gain, so its structure is the one to which the parallel start relaxed. The list leaves out further states, from −0.2 up."]}}